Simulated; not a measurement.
{"formula": "CsK3Se2", "space_group": "Pmc2_1", "property": "orbital make-up of the electronic states", "method": {"name": "r²SCAN+rVV10, with Löwdin's projections of the states", "program": "our DFT code", "known_error": "In our tests on 61 crystals, our DFT code and VASP agreed within 0.05 eV on a centre and 1 point on a share nine times in ten, but another choice of orbitals often changes a share by 10 to 60% of itself, and typically moves a centre by 0.1 eV, or by 0.3 for an early metal's d and 0.7 for a metal's p."}, "notes": ["Our DFT code projects the states on free atoms' orbitals, made orthogonal by Löwdin's method, and our own script averages over energy, so counts and shares are approximate.", "A shell's centre is the mean energy of the middle 80% of its filled states, over all its element's atoms, and its marks are the means around their 10% and 90% points. Its count includes its share of the bonds, so a formally empty shell has one too.", "Energies are from the valence-band top, and states are counted down to −17 eV. A shell may have gaps between its marks, so its centre is a mean and needn't be a level. Weight in a distant band can pull a mark far out, and the centre too.", "The shares of the highest filled and the lowest empty state are means over any states that are degenerate with them. Those within 0.3 eV can differ, since a flatter band nearby can outweigh that state.", "The empty d shell of Cs isn't projected on, so the other atoms' shares take in part of that weight.", "These states are calculated without spin–orbit coupling, which would split Cs 5p and Se 4p.", "The remaining notes are on the crystal's structure and ground state.", "The gap in r²SCAN+rVV10 is typically 20 to 30% too narrow, by our tests."], "caution": "Some of these results are doubtful; see the notes after them.", "values": {"filled_shells": {"Cs 5p": {"electrons_per_atom": 5.9, "centre_eV": -8.25, "lower_mark_eV": -8.4, "upper_mark_eV": -8.1}, "K 3p": {"electrons_per_atom": 6.0, "centre_eV": -13.51, "lower_mark_eV": -13.9, "upper_mark_eV": -13.2}, "Se 4p": {"electrons_per_atom": 5.4, "centre_eV": -0.39, "lower_mark_eV": -0.8, "upper_mark_eV": -0.1}}, "shares_within_0.3_eV_of_the_valence_band_top_percent": {"Se 4p": 94, "the rest": 6}, "shares_within_0.3_eV_of_the_conduction_band_bottom_percent": {"Se 4p": 4, "the rest": 96}, "shares_of_the_highest_filled_state_percent": {"Se 4p": 96, "the rest": 4}, "shares_of_the_lowest_empty_state_percent": {"the rest": 100}}, "structure": {"cell": {"a": 5.193, "b": 9.748, "c": 8.422}, "sites": [["Cs", "2a", 0, 0.0636, 0], ["K", "2a", 0, 0.3288, 0.3727], ["K", "2b", 0.5, 0.1762, 0.6741], ["K", "2b", 0.5, 0.4304, 0.0439], ["Se", "2a", 0, 0.3624, 0.7576], ["Se", "2b", 0.5, 0.1511, 0.2835]], "relaxed_in": "r²SCAN+rVV10", "starting_structure": "a calculated one from the Alexandria database"}, "ground_state": {"method": "r²SCAN+rVV10", "program": "our DFT code", "energy_above_hull_meV_per_atom": 12, "magnetic_order": "none"}, "notes_on_the_results": {"notes": ["The highest energy at which Cs 5p holds most of the states is −8.03 eV, and the next band begins 6.95 eV above that. The highest energy at which K 3p holds most of the states is −13.13 eV, and the next band begins 2.50 eV above that.", "The rest of the states lies in shells that aren't named, such as most elements' outer s, or in no orbital, as between the atoms. At the conduction-band bottom it is so large that the named shells are a poor description. Most metals' empty p shells aren't projected on, so their neighbours' counts and shares take in part of that weight."]}, "run_times": {"this_property": ["Our DFT code, r²SCAN+rVV10 single point with density of states (12 atoms, 45 k-points, 462-point k-mesh for the density of states): 73 s on 16 vCPUs (Intel Xeon)."]}}